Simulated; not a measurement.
{"material": "amorphous ZrO₂", "defect": "interstitial C", "method": "These results are calculated by density functional theory, in the hybrid HSE06 unless a key names another functional. The film is modelled by 6 periodic cells, with no surface, which were chosen from 12 for a low energy and a wide gap. First the learned potential PET-MAD-S 1.6 quenched them from the melt at about 70 K/ps, with springs to keep hot anions from pairing. r²SCAN then aged each by keeping whichever of over 100 local disturbances lowered it, and r²SCAN+rVV10 relaxed it to zero stress. Plain r²SCAN then relaxed its atoms once more. Each site is a random hollow of a cell. The film only relaxes about the defect, and isn't melted or annealed with it, so an impurity that was there during growth may be bonded otherwise. The search can move the defect by a bond or more, and to another place at each charge. Our plane-wave PAW DFT code relaxed each charge at fixed volume and spin, first in r²SCAN (500 eV) from distorted starts and from the neighbouring charges' structures, and then in HSE06 (450 eV) from the best of those, at Γ. Spin–orbit coupling and zero-point motion are left out. Charged cells have Kumagai and Oba's correction, and vertical levels that of Gake et al., both in our own code, with the film's dielectric constants from perturbation theory in r²SCAN, at Γ in one to three of its cells.", "known_error": "In our tests, mostly on vacancies, H and main-group guests in oxides and nitrides, a site's thermodynamic level in HSE06 moved by 0.05 eV in VASP at the same structures (root mean square), by 0.2 in a cell four times as large, and by 0.2 with 60% more starts, which moved a mean of six sites by 0.1. Most hardly moved, and a few by 1 eV or more. Those starts moved HSE06's vertical levels by 0.4 eV, and formation energies in both HSE06 and r²SCAN by 0.2, apart from two sites in Si₃N₄. Where we compared them, HSE06's gaps of such cells lay from about 1.5 eV under measured ones (SiO₂ and AlN) to about 1 over (Nb₂O₅), so whether a level near an edge is in a real film's gap isn't settled.", "check_against_measurements": "In HSE06, eleven vertical levels in amorphous oxides were 0.9 eV from measured absorption, photoemission and detrapping energies (root mean square), which misses our bar of 0.6, though an absorption also has the attraction that these leave out. The error in a change was 1.2 eV, against 2.1 for predicting none. HSE06's thermodynamic levels in two silicate glasses failed against redox potentials in melts: under 80% of pairs were in order, and changes were worse than predicting none. A melt compensates each charge and these cells don't, and the errors follow the defect's charge, by about 1 eV for each unit.", "definitions": "A level is the Fermi level at which two relaxed charges are equal in energy, whatever barrier lies between them. A vertical level keeps the atoms of its first charge, and has no attraction between electron and hole. Each method's edges are its own highest filled and lowest empty levels of the same cell with nothing added. They can be tail states, and they and the film's own traps can lie on the miscoordinated atoms that a fast quench leaves. U is the level at which a charge gains an electron less that at which it loses one. It is given only at sites where every carrier is on or beside the defect, and the spin on the C changes in both steps with no bond between anions made or broken, so its mean needn't be the difference of the mean levels. A carrier counts as spread if under about half of it lies in a sphere of 15 atoms' volume. So small a cell can't hold a shallow, hydrogen-like state. A state with no unpaired electron is spin-restricted. Each method has its own state of each charge, which is the lowest that it found, except that one with a spread carrier has to be 0.7 eV lower to count, and one with a carrier trapped elsewhere 0.5 eV. Charges that weren't tried can be lower, as the film itself can trap further carriers. A bond is any contact within 0.45 Å of the covalent radii's sum that no third atom bridges at over 80°. Formation energies have the Fermi level at the method's own valence edge, and exchange atoms with graphite. They leave out what the glass itself gained, where undoing the defect shows a gain. If the C held all the change, its formal valence would be the charge. An atom's spin or share is that in its Voronoi cell.", "charges_tried": ["+4", "+3", "+2", "+1", "0", "−1", "−2", "−3", "−4"], "site": "6 of 6", "place_angstrom": [1.31, 5.33, 10.25], "the_host_cells_atoms_by_number_of_bonds_in_r2scan": {"O": {"2": 3, "3": 46, "4": 23}, "Zr": {"5": 1, "6": 15, "7": 19, "8": 1}}, "structure_before_relaxing_made_from_the_r2scan_host": {"lattice_angstrom": [[10.994, 0.081, 0.074], [0.081, 10.905, 0.126], [0.074, 0.126, 11.398]], "positions_angstrom": {"O1": [4.86, 6.27, 2.72], "O2": [1.33, 9.78, 9.16], "O3": [1.56, 4.63, 2.19], "O4": [8.63, 9.08, 5.44], "O5": [1.15, 8.59, 0.86], "O6": [3.17, 3.55, 7.18], "O7": [1.29, 1.63, 1.76], "O8": [3.25, 0.79, 4.55], "O9": [8.78, 1.88, 11.35], "O10": [1.94, 6.89, 8.3], "O11": [4.23, 0.2, 7.14], "O12": [4.74, 4.0, 4.58], "O13": [1.36, 8.25, 5.72], "O14": [10.68, 7.02, 3.38], "O15": [9.12, 9.49, 0.29], "O16": [6.85, 5.17, 5.95], "O17": [9.93, 2.84, 2.06], "O18": [4.96, 5.86, 8.53], "O19": [7.55, 9.6, 9.31], "O20": [2.74, 5.62, 5.71], "O21": [7.05, 10.8, 6.62], "O22": [7.15, 7.21, 10.56], "O23": [6.08, 8.7, 4.34], "O24": [2.41, 1.27, 8.63], "O25": [8.53, 10.79, 3.04], "O26": [8.61, 3.41, 7.22], "O27": [5.68, 0.13, 3.44], "O28": [7.58, 5.42, 1.07], "O29": [0.25, 1.06, 4.26], "O30": [7.29, 3.99, 10.38], "O31": [9.87, 10.48, 9.27], "O32": [3.7, 9.11, 5.3], "O33": [3.99, 8.4, 8.26], "O34": [10.1, 6.32, 1.08], "O35": [4.88, 6.81, 5.82], "O36": [9.74, 4.17, 11.08], "O37": [2.22, 6.03, 0.09], "O38": [5.79, 3.35, 7.77], "O39": [5.4, 1.76, 5.48], "O40": [8.26, 4.4, 3.23], "O41": [3.13, 10.69, 11.05], "O42": [10.56, 3.95, 4.82], "O43": [4.65, 7.76, 10.76], "O44": [3.84, 3.52, 2.21], "O45": [0.65, 4.57, 8.17], "O46": [1.56, 3.14, 10.99], "O47": [7.77, 1.54, 8.84], "O48": [0.28, 0.12, 0.01], "O49": [0.97, 2.34, 6.91], "O50": [8.19, 2.13, 5.07], "O51": [9.76, 0.25, 6.69], "O52": [10.43, 7.45, 10.1], "O53": [6.68, 10.76, 0.66], "O54": [9.17, 5.47, 8.89], "O55": [4.88, 5.27, 11.4], "O56": [10.93, 6.08, 6.26], "O57": [7.51, 7.74, 2.2], "O58": [3.2, 4.48, 9.71], "O59": [2.13, 3.36, 4.54], "O60": [9.99, 8.19, 7.39], "O61": [2.49, 6.91, 3.2], "O62": [8.65, 6.5, 4.8], "O63": [4.62, 2.54, 10.69], "O64": [10.85, 9.64, 4.29], "O65": [10.77, 2.22, 9.39], "O66": [2.59, 9.57, 2.97], "O67": [6.43, 2.47, 2.07], "O68": [5.2, 10.3, 9.78], "O69": [3.85, 0.82, 1.68], "O70": [1.78, 10.8, 6.7], "O71": [5.13, 8.7, 1.71], "O72": [6.96, 8.06, 7.41], "Zr73": [1.81, 3.17, 8.94], "Zr74": [4.86, 4.76, 6.45], "Zr75": [8.81, 6.31, 2.68], "Zr76": [0.59, 2.77, 3.28], "Zr77": [10.78, 2.15, 0.3], "Zr78": [8.27, 11.0, 10.63], "Zr79": [2.06, 10.68, 1.35], "Zr80": [8.59, 9.63, 7.56], "Zr81": [4.85, 0.69, 11.36], "Zr82": [5.99, 8.37, 9.26], "Zr83": [1.09, 4.3, 6.12], "Zr84": [8.92, 3.3, 9.26], "Zr85": [1.01, 6.73, 1.73], "Zr86": [5.31, 10.55, 5.5], "Zr87": [2.97, 1.64, 6.38], "Zr88": [1.74, 10.13, 4.79], "Zr89": [10.83, 6.56, 8.28], "Zr90": [9.38, 0.24, 4.6], "Zr91": [4.16, 8.17, 3.35], "Zr92": [8.58, 4.17, 5.24], "Zr93": [4.9, 2.08, 3.3], "Zr94": [6.91, 7.29, 5.61], "Zr95": [7.09, 1.93, 6.89], "Zr96": [8.93, 6.11, 10.81], "Zr97": [6.99, 9.75, 2.47], "Zr98": [0.28, 0.51, 7.99], "Zr99": [10.95, 9.33, 10.79], "Zr100": [10.35, 7.87, 5.25], "Zr101": [8.01, 3.36, 1.32], "Zr102": [3.33, 10.3, 8.94], "Zr103": [2.94, 4.11, 0.49], "Zr104": [3.01, 7.53, 6.56], "Zr105": [3.26, 4.99, 3.58], "Zr106": [5.44, 4.09, 9.67], "Zr107": [3.37, 6.56, 9.74], "Zr108": [5.81, 6.78, 0.9], "C109": [1.31, 5.33, 10.25]}}, "gap_in_hse06_ev": 5.24, "gap_in_r2scan_ev": 4.07, "levels": [{"charges": "+4/+3", "above_valence_edge_in_hse06_ev": 2.7, "below_conduction_edge_in_hse06_ev": 2.54, "above_valence_edge_in_r2scan_ev": 1.87}, {"charges": "+3/+2", "above_valence_edge_in_hse06_ev": 2.03, "below_conduction_edge_in_hse06_ev": 3.21, "above_valence_edge_in_r2scan_ev": 1.2}, {"charges": "+2/+1", "above_valence_edge_in_hse06_ev": 3.84, "below_conduction_edge_in_hse06_ev": 1.4, "above_valence_edge_in_r2scan_ev": 2.9}, {"charges": "+1/0", "above_valence_edge_in_hse06_ev": 3.46, "below_conduction_edge_in_hse06_ev": 1.78, "above_valence_edge_in_r2scan_ev": 2.58, "notes_on_hse06": ["Here neither charge is the lowest anywhere in the gap."]}, {"charges": "0/−1", "above_valence_edge_in_hse06_ev": 3.23, "below_conduction_edge_in_hse06_ev": 2.01, "above_valence_edge_in_r2scan_ev": 2.39}, {"charges": "−1/−2", "above_valence_edge_in_hse06_ev": 3.71, "below_conduction_edge_in_hse06_ev": 1.53, "above_valence_edge_in_r2scan_ev": 2.88}, {"charges": "−2/−3", "above_valence_edge_in_hse06_ev": 4.49, "below_conduction_edge_in_hse06_ev": 0.75, "above_valence_edge_in_r2scan_ev": 3.4}, {"charges": "−3/−4", "above_valence_edge_in_hse06_ev": 3.07, "below_conduction_edge_in_hse06_ev": 2.17, "above_valence_edge_in_r2scan_ev": 2.35}, {"charges": "+4/+2", "above_valence_edge_in_hse06_ev": 2.37, "below_conduction_edge_in_hse06_ev": 2.87, "above_valence_edge_in_r2scan_ev": 1.54}, {"charges": "+2/0", "above_valence_edge_in_hse06_ev": 3.65, "below_conduction_edge_in_hse06_ev": 1.59, "above_valence_edge_in_r2scan_ev": 2.74}, {"charges": "+1/−1", "above_valence_edge_in_hse06_ev": 3.34, "below_conduction_edge_in_hse06_ev": 1.9, "above_valence_edge_in_r2scan_ev": 2.49}, {"charges": "−2/−4", "above_valence_edge_in_hse06_ev": 3.78, "below_conduction_edge_in_hse06_ev": 1.46, "above_valence_edge_in_r2scan_ev": 2.87}, {"charges": "+2/−1", "above_valence_edge_in_hse06_ev": 3.51, "below_conduction_edge_in_hse06_ev": 1.73, "above_valence_edge_in_r2scan_ev": 2.62}], "vertical_levels": [{"from_charge": "+4", "to_charge": "+3", "above_valence_edge_in_hse06_ev": 4.57, "below_conduction_edge_in_hse06_ev": 0.67}, {"from_charge": "+3", "to_charge": "+4", "above_valence_edge_in_hse06_ev": 0.45, "below_conduction_edge_in_hse06_ev": 4.79}, {"from_charge": "+3", "to_charge": "+2", "above_valence_edge_in_hse06_ev": 3.88, "below_conduction_edge_in_hse06_ev": 1.36}, {"from_charge": "+1", "to_charge": "+2", "above_valence_edge_in_hse06_ev": 2.26, "below_conduction_edge_in_hse06_ev": 2.98}, {"from_charge": "+1", "to_charge": "0", "above_valence_edge_in_hse06_ev": 5.08, "below_conduction_edge_in_hse06_ev": 0.16}, {"from_charge": "0", "to_charge": "+1", "above_valence_edge_in_hse06_ev": 1.68, "below_conduction_edge_in_hse06_ev": 3.56}, {"from_charge": "0", "to_charge": "−1", "above_valence_edge_in_hse06_ev": 5.1, "below_conduction_edge_in_hse06_ev": 0.14}, {"from_charge": "−1", "to_charge": "0", "above_valence_edge_in_hse06_ev": 1.99, "below_conduction_edge_in_hse06_ev": 3.25}, {"from_charge": "−1", "to_charge": "−2", "above_valence_edge_in_hse06_ev": 4.59, "below_conduction_edge_in_hse06_ev": 0.65}, {"from_charge": "−2", "to_charge": "−1", "above_valence_edge_in_hse06_ev": 2.78, "below_conduction_edge_in_hse06_ev": 2.46}, {"from_charge": "−3", "to_charge": "−2", "above_valence_edge_in_hse06_ev": 1.77, "below_conduction_edge_in_hse06_ev": 3.47}, {"from_charge": "−3", "to_charge": "−4", "above_valence_edge_in_hse06_ev": 4.61, "below_conduction_edge_in_hse06_ev": 0.63}, {"from_charge": "−4", "to_charge": "−3", "above_valence_edge_in_hse06_ev": 1.74, "below_conduction_edge_in_hse06_ev": 3.5}], "u_by_charge_in_hse06_ev": {"+3": -0.67, "+2": 1.81, "+1": -0.38, "0": -0.23, "−1": 0.49, "−2": 0.77, "−3": -1.42}, "states_in_hse06": [{"charge": "+4", "unpaired_electrons": 0, "lowest_of_the_charges_tried_at_fermi_levels": "below 2.37 eV", "formation_energy_in_r2scan_ev": -3.56, "correction_included_in_hse06_ev": 1.65, "bonds_of_the_added_C": "O at 1.24, O at 1.28, O at 1.29 Å", "unpaired_electrons_tried_in_either_method": [0], "starts": {"HSE06": 1, "r²SCAN": 10}, "largest_force_ev_per_angstrom": 0.021, "relaxed_positions_of_atoms_that_moved_over_0.15_angstrom": {"O3": [1.92, 4.22, 2.28], "O7": [1.44, 1.68, 1.58], "O8": [3.26, 0.57, 4.64], "O11": [4.15, 0.05, 7.13], "O12": [4.95, 4.21, 4.77], "O13": [1.28, 8.16, 5.81], "O16": [6.94, 5.33, 6.24], "O17": [10.1, 2.83, 2.05], "O18": [4.88, 5.75, 8.66], "O27": [5.81, 0.42, 3.6], "O29": [0.4, 0.87, 4.09], "O32": [3.64, 8.97, 5.29], "O35": [4.85, 6.76, 5.99], "O37": [1.81, 5.76, -0.1], "O38": [5.85, 3.4, 8.01], "O39": [5.2, 1.84, 5.79], "O40": [8.41, 4.53, 3.26], "O41": [3.13, 10.42, 11.02], "O42": [10.58, 3.75, 4.82], "O43": [4.7, 7.92, 10.8], "O44": [4.34, 3.34, 2.61], "O46": [1.55, 3.63, 11.12], "O50": [7.54, 2.72, 5.03], "O55": [4.81, 5.43, 11.33], "O56": [10.61, 5.9, 6.24], "O57": [7.45, 7.88, 2.18], "O58": [2.87, 4.65, 9.8], "O59": [2.21, 3.23, 4.67], "O61": [2.51, 6.76, 3.1], "O62": [8.51, 6.62, 4.76], "O63": [4.5, 2.5, 10.88], "O64": [10.91, 9.46, 4.21], "O67": [6.78, 2.5, 2.05], "O69": [3.72, 0.8, 1.48], "O72": [6.92, 8.22, 7.39], "Zr73": [1.78, 3.09, 8.76], "Zr74": [4.96, 4.75, 6.68], "Zr79": [2.02, 10.5, 1.29], "Zr81": [4.87, 0.46, 11.24], "Zr90": [9.55, -0.02, 4.48], "Zr92": [8.64, 4.46, 5.37], "Zr93": [5.85, 2.48, 3.82], "Zr97": [6.9, 9.86, 2.55], "Zr101": [8.23, 3.5, 1.36], "Zr103": [3.21, 2.73, 1.21], "Zr105": [3.37, 4.9, 3.66], "Zr106": [5.5, 4.12, 9.95], "Zr107": [3.54, 6.72, 9.74], "C109": [2.05, 4.76, 10.79]}}, {"charge": "+3", "unpaired_electrons": 1, "carriers": "on or beside the defect", "formation_energy_in_r2scan_ev": -1.69, "correction_included_in_hse06_ev": 0.91, "bonds_of_the_added_C": "O at 1.31, O at 1.36, O at 1.36, Zr at 2.47 Å", "atoms_with_most_spin": [{"atom": "C109", "spin": 0.49}, {"atom": "O37", "spin": 0.12, "from_the_added_atom_angstrom": 1.3, "bonds": "C at 1.31, Zr at 2.29, Zr at 2.30 Å"}, {"atom": "Zr103", "spin": 0.11, "from_the_added_atom_angstrom": 2.5, "bonds": "O at 1.91, O at 2.07, O at 2.09, O at 2.18, O at 2.28, O at 2.37, C at 2.47 Å"}, {"atom": "O46", "spin": 0.11, "from_the_added_atom_angstrom": 1.4, "bonds": "C at 1.36, Zr at 2.20, Zr at 2.27, Zr at 2.37 Å"}], "unpaired_electrons_tried_in_either_method": [1], "starts": {"HSE06": 1, "r²SCAN": 19}, "largest_force_ev_per_angstrom": 0.015, "relaxed_positions_of_atoms_that_moved_over_0.15_angstrom": {"O3": [1.84, 4.27, 2.28], "O5": [1.14, 8.41, 0.8], "O7": [1.42, 1.67, 1.62], "O8": [3.24, 0.59, 4.66], "O11": [4.16, 0.05, 7.14], "O12": [4.94, 4.22, 4.76], "O14": [10.71, 6.87, 3.4], "O16": [6.93, 5.33, 6.21], "O27": [5.78, 0.41, 3.58], "O29": [0.38, 0.87, 4.11], "O35": [4.86, 6.78, 5.97], "O37": [1.93, 5.7, -0.11], "O38": [5.84, 3.4, 7.98], "O39": [5.19, 1.83, 5.78], "O40": [8.42, 4.53, 3.24], "O41": [3.13, 10.42, 11.02], "O42": [10.56, 3.75, 4.84], "O44": [4.27, 3.34, 2.6], "O46": [1.53, 3.52, 11.03], "O50": [7.5, 2.72, 5.01], "O55": [4.94, 5.43, 11.34], "O56": [10.66, 5.91, 6.24], "O58": [3.05, 4.53, 9.83], "O59": [2.19, 3.25, 4.65], "O61": [2.52, 6.77, 3.09], "O62": [8.54, 6.6, 4.76], "O63": [4.54, 2.47, 10.89], "O64": [10.91, 9.45, 4.2], "O67": [6.75, 2.52, 2.04], "O69": [3.69, 0.8, 1.46], "O72": [6.92, 8.21, 7.38], "Zr74": [4.94, 4.77, 6.67], "Zr79": [2.03, 10.5, 1.29], "Zr81": [4.86, 0.46, 11.27], "Zr90": [9.54, -0.04, 4.49], "Zr92": [8.62, 4.43, 5.35], "Zr93": [5.8, 2.48, 3.8], "Zr97": [6.9, 9.85, 2.55], "Zr101": [8.21, 3.49, 1.33], "Zr103": [3.14, 2.77, 1.17], "Zr106": [5.47, 4.1, 9.94], "Zr107": [3.49, 6.67, 9.76], "C109": [2.36, 4.6, 10.99]}}, {"charge": "+2", "unpaired_electrons": 0, "carriers": "on or beside the defect", "lowest_of_the_charges_tried_at_fermi_levels": "above 2.37 eV and below 3.51 eV", "formation_energy_in_r2scan_ev": -0.48, "correction_included_in_hse06_ev": 0.49, "bonds_of_the_added_C": "O at 1.29, O at 1.30, Zr at 2.30 Å", "other_minima": [{"uncorrected_energy_over_this_in_hse06_ev": 0.23, "unpaired_electrons": 0}], "unpaired_electrons_tried_in_either_method": [0, 2], "starts": {"HSE06": 2, "r²SCAN": 35}, "largest_force_ev_per_angstrom": 0.021, "relaxed_positions_of_atoms_that_moved_over_0.15_angstrom": {"O3": [1.39, 4.66, 2.51], "O5": [1.34, 8.21, 0.59], "O10": [1.97, 6.79, 8.17], "O11": [4.14, 0.13, 7.03], "O27": [5.51, 0.13, 3.31], "O30": [7.42, 4.08, 10.29], "O37": [2.15, 6.25, 0.13], "O43": [4.73, 7.54, 10.71], "O46": [1.76, 2.97, 11.0], "O55": [5.02, 4.97, 11.52], "O58": [3.32, 4.41, 9.79], "O63": [4.89, 2.39, 10.48], "O66": [2.51, 9.65, 2.81], "O68": [5.2, 10.2, 9.64], "O69": [3.84, 1.22, 1.28], "O70": [1.69, 10.87, 6.59], "Zr79": [2.18, 10.92, 1.3], "Zr81": [4.96, 0.48, 11.14], "Zr85": [0.86, 6.48, 2.03], "Zr99": [10.94, 9.39, 10.64], "Zr103": [3.53, 3.27, 0.39], "Zr106": [5.6, 4.14, 9.56], "Zr107": [3.37, 6.5, 9.61], "C109": [2.06, 7.6, 11.14]}}, {"charge": "+1", "unpaired_electrons": 1, "carriers": "on or beside the defect", "formation_energy_in_r2scan_ev": 2.42, "correction_included_in_hse06_ev": 0.16, "bonds_of_the_added_C": "O at 1.38, O at 1.38, Zr at 2.30, Zr at 2.36 Å", "atoms_with_most_spin": [{"atom": "C109", "spin": 0.53}, {"atom": "Zr99", "spin": 0.11, "from_the_added_atom_angstrom": 2.4, "bonds": "O at 2.01, O at 2.08, O at 2.10, O at 2.15, O at 2.19, O at 2.25, C at 2.36 Å"}], "other_minima": [{"uncorrected_energy_over_this_in_hse06_ev": 0.37, "unpaired_electrons": 1}, {"uncorrected_energy_over_this_in_hse06_ev": 0.46, "unpaired_electrons": 1}], "unpaired_electrons_tried_in_either_method": [1], "starts": {"HSE06": 3, "r²SCAN": 39}, "largest_force_ev_per_angstrom": 0.041, "relaxed_positions_of_atoms_that_moved_over_0.15_angstrom": {"O2": [1.31, 9.87, 8.99], "O3": [1.42, 4.68, 2.45], "O5": [1.42, 8.39, 0.73], "O10": [1.93, 6.84, 8.15], "O15": [9.3, 9.49, 0.28], "O27": [5.53, 0.14, 3.33], "O37": [1.86, 6.32, -0.05], "O43": [4.71, 7.54, 10.74], "O44": [3.76, 3.49, 2.36], "O46": [1.75, 2.97, 11.01], "O55": [5.0, 4.97, 11.57], "O58": [3.3, 4.45, 9.83], "O63": [4.86, 2.41, 10.48], "O66": [2.55, 9.68, 2.86], "O68": [5.22, 10.19, 9.64], "O69": [3.82, 1.19, 1.26], "O70": [1.7, 10.89, 6.59], "Zr79": [2.17, 10.83, 1.26], "Zr81": [4.99, 0.5, 11.14], "Zr85": [0.9, 6.52, 1.93], "Zr93": [4.99, 2.16, 3.41], "Zr99": [11.05, 9.3, 10.62], "Zr103": [3.51, 3.26, 0.41], "Zr106": [5.55, 4.2, 9.58], "C109": [1.87, 7.79, 11.02]}}, {"charge": "0", "unpaired_electrons": 0, "carriers": "on or beside the defect", "formation_energy_in_r2scan_ev": 5.0, "bonds_of_the_added_C": "O at 1.27, Zr at 2.31 Å", "other_minima": [{"uncorrected_energy_over_this_in_hse06_ev": 0.23, "unpaired_electrons": 2}], "unpaired_electrons_tried_in_either_method": [0, 2], "starts": {"HSE06": 3, "r²SCAN": 46}, "largest_force_ev_per_angstrom": 0.042, "relaxed_positions_of_atoms_that_moved_over_0.15_angstrom": {"O1": [4.79, 6.41, 2.57], "O3": [1.35, 4.76, 2.53], "O4": [8.5, 8.85, 5.54], "O10": [2.04, 6.86, 8.2], "O14": [10.54, 7.15, 3.37], "O18": [4.96, 5.62, 8.48], "O25": [8.49, 10.72, 3.2], "O30": [7.39, 4.16, 10.15], "O34": [9.93, 6.4, 1.1], "O37": [2.55, 6.15, 0.31], "O38": [5.83, 3.24, 7.64], "O41": [3.06, 10.49, 11.04], "O43": [4.69, 7.45, 10.71], "O44": [3.71, 3.53, 2.32], "O46": [1.7, 2.98, 11.04], "O54": [9.37, 5.42, 8.9], "O55": [5.07, 4.81, 11.5], "O57": [7.33, 7.71, 2.19], "O58": [3.4, 4.17, 9.83], "O63": [4.95, 2.14, 10.62], "O64": [10.76, 9.68, 4.47], "O66": [2.49, 9.71, 2.93], "O67": [6.4, 2.58, 2.18], "O68": [5.15, 10.11, 9.83], "O69": [3.69, 1.13, 1.37], "O71": [4.94, 9.21, 1.63], "Zr79": [1.92, 10.68, 1.27], "Zr81": [4.89, 0.15, 11.5], "Zr90": [9.46, 0.42, 4.61], "Zr91": [4.09, 8.32, 3.21], "Zr93": [4.92, 2.19, 3.45], "Zr103": [3.52, 3.04, 0.42], "Zr106": [5.56, 3.85, 9.53], "Zr107": [3.38, 6.28, 9.68], "Zr108": [5.79, 6.4, 0.78], "C109": [1.53, 6.07, 11.09]}}, {"charge": "−1", "unpaired_electrons": 1, "carriers": "on or beside the defect", "lowest_of_the_charges_tried_at_fermi_levels": "above 3.51 eV and below 3.71 eV", "formation_energy_in_r2scan_ev": 7.39, "correction_included_in_hse06_ev": 0.0, "bonds_of_the_added_C": "O at 1.32, Zr at 2.20, Zr at 2.23, Zr at 2.32 Å", "atoms_with_most_spin": [{"atom": "C109", "spin": 0.51}, {"atom": "O37", "spin": 0.2, "from_the_added_atom_angstrom": 1.3, "bonds": "C at 1.32, Zr at 2.11, Zr at 2.42 Å"}], "other_minima": [{"uncorrected_energy_over_this_in_hse06_ev": 0.44, "unpaired_electrons": 1}, {"uncorrected_energy_over_this_in_hse06_ev": 0.48, "unpaired_electrons": 1}], "unpaired_electrons_tried_in_either_method": [1, 3], "starts": {"HSE06": 3, "r²SCAN": 48}, "largest_force_ev_per_angstrom": 0.036, "relaxed_positions_of_atoms_that_moved_over_0.15_angstrom": {"O3": [1.52, 4.77, 2.25], "O5": [0.97, 8.78, 1.18], "O10": [1.99, 6.77, 8.1], "O14": [10.58, 6.98, 3.5], "O18": [4.97, 5.72, 8.35], "O37": [1.87, 7.46, -0.78], "O43": [4.75, 7.68, 10.67], "O48": [0.36, 0.17, -0.11], "O63": [4.86, 2.27, 10.41], "Zr85": [0.94, 6.88, 1.96], "Zr99": [11.12, 9.27, 10.8], "Zr103": [2.81, 4.4, 0.48], "Zr107": [3.45, 6.53, 9.59], "C109": [2.12, 6.52, 11.38]}}, {"charge": "−2", "unpaired_electrons": 0, "carriers": "on or beside the defect", "lowest_of_the_charges_tried_at_fermi_levels": "above 3.71 eV and below 3.78 eV", "formation_energy_in_r2scan_ev": 10.27, "correction_included_in_hse06_ev": 0.17, "bonds_of_the_added_C": "O at 1.39, Zr at 2.08, Zr at 2.18, Zr at 2.24 Å", "other_minima": [{"uncorrected_energy_over_this_in_hse06_ev": 0.31, "unpaired_electrons": 0}], "unpaired_electrons_tried_in_either_method": [0, 2], "starts": {"HSE06": 2, "r²SCAN": 34}, "largest_force_ev_per_angstrom": 0.031, "relaxed_positions_of_atoms_that_moved_over_0.15_angstrom": {"O3": [1.46, 4.72, 2.32], "O5": [0.97, 8.8, 1.21], "O10": [1.97, 6.8, 8.09], "O15": [9.3, 9.48, 0.27], "O18": [4.94, 5.73, 8.36], "O37": [1.83, 7.49, -0.75], "O43": [4.74, 7.67, 10.66], "O48": [0.37, 0.16, -0.13], "O61": [2.49, 6.98, 3.34], "O63": [4.88, 2.25, 10.37], "Zr78": [8.43, 10.93, 10.65], "Zr85": [0.97, 6.84, 1.89], "Zr99": [11.17, 9.23, 10.8], "Zr103": [2.77, 4.45, 0.47], "C109": [2.13, 6.47, 11.4]}}, {"charge": "−3", "unpaired_electrons": 1, "carriers": "on or beside the defect", "formation_energy_in_r2scan_ev": 13.66, "correction_included_in_hse06_ev": 0.32, "bonds_of_the_added_C": "Zr at 2.14, Zr at 2.21, Zr at 2.31, Zr at 2.63 Å", "atoms_with_most_spin": [{"atom": "C109", "spin": 0.71}], "other_minima": [{"uncorrected_energy_over_this_in_hse06_ev": 0.35, "unpaired_electrons": 1}], "unpaired_electrons_tried_in_either_method": [1], "starts": {"HSE06": 2, "r²SCAN": 35}, "largest_force_ev_per_angstrom": 0.005, "relaxed_positions_of_atoms_that_moved_over_0.15_angstrom": {"O3": [1.14, 4.71, 2.69], "O4": [8.59, 8.89, 5.56], "O5": [1.11, 8.74, 0.97], "O10": [2.15, 6.75, 8.07], "O11": [4.21, 0.36, 7.07], "O12": [4.68, 4.0, 4.41], "O17": [9.89, 2.66, 2.11], "O18": [5.05, 6.04, 8.67], "O20": [2.79, 5.62, 5.51], "O25": [8.43, 10.69, 3.22], "O27": [5.57, 0.07, 3.36], "O30": [7.37, 4.29, 10.09], "O33": [4.06, 8.57, 8.05], "O34": [10.05, 6.42, 0.98], "O36": [9.67, 4.1, 11.21], "O37": [1.08, 7.07, -1.11], "O38": [5.77, 3.39, 7.61], "O39": [5.56, 1.77, 5.34], "O43": [4.52, 7.66, 10.76], "O44": [3.58, 3.32, 2.32], "O45": [0.78, 4.64, 8.22], "O52": [9.78, 7.7, 9.9], "O54": [9.45, 5.39, 8.96], "O55": [5.11, 5.06, 11.45], "O59": [2.1, 3.2, 4.68], "O60": [10.2, 8.28, 7.42], "O61": [2.44, 7.08, 3.18], "O63": [4.82, 2.5, 10.55], "O69": [3.86, 0.9, 1.48], "O72": [7.04, 7.92, 7.48], "Zr74": [4.83, 4.73, 6.2], "Zr82": [5.88, 8.24, 9.23], "Zr87": [2.8, 1.71, 6.29], "Zr89": [11.01, 6.7, 8.49], "Zr99": [11.02, 9.17, 10.72], "Zr103": [3.34, 3.65, 0.38], "Zr105": [3.11, 5.07, 3.32], "Zr106": [5.5, 4.27, 9.47], "Zr107": [3.07, 6.48, 10.02], "C109": [2.75, 5.76, 12.19]}}, {"charge": "−4", "unpaired_electrons": 0, "carriers": "on or beside the defect", "lowest_of_the_charges_tried_at_fermi_levels": "above 3.78 eV", "formation_energy_in_r2scan_ev": 16.02, "correction_included_in_hse06_ev": 0.67, "bonds_of_the_added_C": "Zr at 2.07, Zr at 2.23, Zr at 2.27, Zr at 2.33, Zr at 2.83 Å", "unpaired_electrons_tried_in_either_method": [0], "starts": {"HSE06": 1, "r²SCAN": 42}, "largest_force_ev_per_angstrom": 0.028, "relaxed_positions_of_atoms_that_moved_over_0.15_angstrom": {"O3": [1.26, 4.65, 2.59], "O4": [8.62, 8.94, 5.53], "O5": [1.09, 8.7, 0.97], "O10": [2.05, 6.87, 8.03], "O11": [4.18, 0.38, 7.06], "O18": [4.95, 5.75, 8.3], "O22": [6.86, 7.11, 10.59], "O25": [8.39, 10.81, 3.21], "O27": [5.52, 0.05, 3.32], "O30": [7.32, 4.28, 9.98], "O33": [4.11, 8.58, 7.95], "O34": [10.07, 6.45, 0.96], "O36": [9.61, 4.12, 11.19], "O37": [0.95, 7.02, -1.09], "O38": [5.81, 3.27, 7.55], "O39": [5.66, 1.71, 5.28], "O43": [4.41, 7.68, 10.48], "O44": [3.64, 3.36, 2.31], "O45": [0.8, 4.67, 8.28], "O52": [9.67, 7.73, 9.88], "O54": [9.41, 5.4, 8.97], "O55": [5.24, 4.77, 11.42], "O57": [7.75, 7.88, 2.56], "O59": [2.1, 3.23, 4.71], "O60": [10.2, 8.29, 7.39], "O63": [4.67, 2.39, 10.37], "O69": [3.81, 0.87, 1.47], "O72": [7.05, 7.92, 7.43], "Zr81": [4.84, 0.62, 11.21], "Zr87": [2.78, 1.71, 6.3], "Zr89": [10.93, 6.71, 8.48], "Zr96": [8.72, 6.12, 10.76], "Zr99": [10.95, 9.16, 10.76], "Zr103": [3.24, 3.88, 0.42], "Zr105": [3.2, 5.04, 3.44], "Zr106": [5.43, 4.11, 9.41], "Zr107": [2.89, 6.54, 9.94], "Zr108": [5.18, 6.53, 0.76], "C109": [3.02, 6.03, 12.15]}}]}